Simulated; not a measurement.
{"formula": "Sr6SnSi2", "space_group": "Immm", "property": "Bader charges", "method": {"name": "r²SCAN, with Bader's analysis of the density", "program": "our DFT code", "known_error": "In our tests on over 100 crystals, our DFT code's and VASP's mean charges of an element differed by 0.01 e in the median, and by about 0.3 e at most, in perchlorates, where our DFT code's match a calculation with all the electrons."}, "notes": ["Sites are numbered by element in the order of the structure's list, and are given only where an element's atoms differ by 0.05 e or more.", "A Bader charge is not an oxidation state: in a salt it's usually smaller, and in an alloy it also counts how the atoms share the space.", "Our own script averages the atoms' charges, and gives any maximum of the density on a bond between two like atoms of a non-metal or metalloid to those atoms.", "Electrons between the atoms, as in an electride, count as an atom's unless the density has a maximum there.", "The values leave out spin–orbit coupling."], "caution": "The crystal's structure or ground state is in some doubt; see the notes after the results.", "values": {"mean_charges_e": {"Sr": 1.19, "Sn": -2.3, "Si": -2.05}, "charges_of_unlike_sites_e": {"Sr1": 1.14, "Sr2": 1.2, "Sr3": 1.24, "Sn1": -2.01, "Sn2": -2.59, "Si1": -2.13, "Si2": -1.96}, "mean_basin_volumes_Å3": {"Sr": 25.2, "Sn": 66.5, "Si": 44.0}, "electrons_outside_the_atoms_per_formula_unit": 0.78}, "structure": {"cell": {"a": 10.436, "b": 10.825, "c": 11.426}, "sites": [["Sr", "8l", 0, 0.1952, 0.2438], ["Sr", "8m", 0.3186, 0, 0.334], ["Sr", "8n", 0.2791, 0.1783, 0], ["Sn", "2a", 0, 0, 0], ["Sn", "2c", 0.5, 0.5, 0], ["Si", "4g", 0, 0.3304, 0], ["Si", "4j", 0.5, 0, 0.1086]], "relaxed_in": "r²SCAN", "starting_structure": "a calculated one from the Alexandria database"}, "ground_state": {"method": "r²SCAN", "program": "our DFT code", "energy_above_hull_meV_per_atom": 72, "magnetic_order": "ferromagnetic", "kind_of_order_is_decided_in_this_method": false}, "notes_on_the_results": {"notes": ["The density has maxima away from the nuclei, whose 0.78 electrons per formula unit belong to no atom.", "The basins leave out 5% of the cell, where the density is under 0.001 electrons per bohr³ or belongs to no atom.", "The remaining notes are on the crystal's structure and ground state.", "The magnetic order is undecided, since a rougher run with opposed spins, which are slight within the atomic spheres, ended near or below parallel spins and wasn't followed up. DFT often gives a metal weak moments that the real one lacks, so this one's may not be real."]}, "run_times": {"this_property": ["Our DFT code, r²SCAN single point with Bader charges (18 atoms, 192 k-points, spin-polarised): 64 s on 16 vCPUs (AMD EPYC)."]}}